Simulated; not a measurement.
{"formula": "NiSi2P3", "space_group": "Imm2", "property": "phonon-limited electrical resistivity", "method": {"name": "Harmonic phonons and their coupling to the electrons by linear response in r²SCAN, without spin–orbit coupling, and then the Boltzmann equation, whose result our own script scales to the converged plasma energy", "program": "dft", "known_error": "In our tests it gave 0.35 to 1.6 times the measured resistivities of 37 compounds, and typically 0.85 times."}, "notes": ["The mesh of phonons stands for a supercell 11 Å wide. The electrons' smearing of 0.4 eV, with which the phonons were calculated, can hide a weak charge-density wave. For the sums over the Fermi surface, the phonons and their coupling were interpolated onto a much denser mesh.", "The resistivity that is given without an axis is the inverse of the conductivity's mean over directions, the mean free path is a mean too, and the plasma energy a root mean square.", "In our tests on 20 superconductors, λ in r²SCAN was typically 1.5 times the value inferred from experiment."], "caution": "Some of these results are doubtful; see the notes after them.", "structure": {"cell": {"a": 3.511, "b": 11.086, "c": 5.284}, "sites": [["Ni", "2a", 0, 0, 0], ["Si", "4d", 0, 0.3352, 0.0098], ["P", "2b", 0, 0.5, 0.2585], ["P", "4d", 0, 0.162, 0.2408]], "relaxed_in": "r²SCAN", "starting_structure": "a calculated one from the Materials Project"}, "values": {"resistivity_300K_microohm_cm": 34, "resistivity_by_axis_300K_microohm_cm": {"a": 22, "b": 44, "c": 51}, "resistivity_rise_300K_percent_per_K": 0.39, "resistivity_77K_microohm_cm": 5.1, "resistivity_of_8nm_wire_along_best_of_three_axes_300K_microohm_cm": 34, "current_weighted_mean_free_path_300K_nm": 14, "drude_lifetime_300K_fs": 21, "electronic_thermal_conductivity_by_wiedemann_franz_300K_W_per_m_K": 21, "plasma_energy_eV": 2.6, "plasma_energy_by_axis_eV": {"a": 3.7, "b": 2.0, "c": 1.9}, "root_mean_square_fermi_speed_1e6_m_per_s": 0.47, "states_of_both_spins_at_fermi_level_per_eV_per_atom": 0.21, "electron_phonon_coupling_lambda": 0.2, "transport_electron_phonon_coupling": 0.23, "phonon_energy_below_which_half_of_the_transport_coupling_lies_meV": 15, "phonon_energy_below_which_half_of_the_resistivity_at_77K_lies_meV": 11}, "ground_state": {"method": "r²SCAN", "program": "dft", "energy_above_hull_meV_per_atom": 5, "magnetic_order": "none"}, "notes_on_the_results": {"notes": ["In μΩ cm, the resistivity is 1207 times the transport coupling, λ_tr, over the square of the plasma energy in eV, times 0.91 for how fully 300 K excites the phonons, and times 0.93 for the rest: the current favours the states that scatter least, and the bands change within kT of the Fermi level. The rise with temperature and the value at 77 K are by Ziman's formula, which at 77 K lay 10 to 80% above the full Boltzmann equation in our tests.", "The wire is a square one along a, the best of three directions at right angles, whose walls scatter every electron diffusely. Wires in other directions may differ: in our two tests on cubic metals, they gave up to 7% more in NiAl, and about twice as much in ReO₃.", "The mean free path isn't scaled to the converged plasma energy, and its convergence with the mesh for the Fermi surface wasn't checked. With an eighth of the points on the mesh for the Fermi surface, the resistivity comes out 1% lower, and changes by up to 2% along single directions, and the wire's differs by 1%. The full mesh's density of states is within 3% of the converged one. The phonons' own mesh wasn't refined. The phonons were calculated directly at none of the wavevectors that would double the primitive cell, so an instability there could be missed."]}, "run_times": {"this_property": ["r²SCAN single point, 2 runs (6 atoms): 16 s (96 k-points) and 36 s (960 k-points) on 4 vCPUs (Intel Xeon).", "r²SCAN relaxation (6 atoms, 432 k-points, 5 steps): 35 s on 4 vCPUs (Intel Xeon).", "r²SCAN DFPT electron–phonon coupling with its ground state, Boltzmann resistivity and Eliashberg equations (6 atoms, 405 k-points, 15-point q-mesh, 7,680-point fine k- and q-mesh): 56 min on 60 vCPUs (Intel Xeon).", "Together these used 56 vCPU-hours."]}}